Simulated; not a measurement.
{"formula": "CaMg6In2", "space_group": "P4/mmm", "property": "Bader charges", "method": {"name": "r²SCAN, with Bader's analysis of the density", "program": "our DFT code", "known_error": "In our tests on over 100 crystals, our DFT code's and VASP's mean charges of an element differed by 0.01 e in the median, and by about 0.3 e at most, in perchlorates, where our DFT code's match a calculation with all the electrons."}, "notes": ["Sites are numbered by element in the order of the structure's list, and are given only where an element's atoms differ by 0.05 e or more.", "A Bader charge is not an oxidation state: in a salt it's usually smaller, and in an alloy it also counts how the atoms share the space.", "Our own script averages the atoms' charges, and gives any maximum of the density on a bond between two like atoms of a non-metal or metalloid to those atoms.", "Electrons between the atoms, as in an electride, count as an atom's unless the density has a maximum there."], "structure": {"cell": {"a": 4.538, "c": 10.892}, "sites": [["Ca", "1a", 0, 0, 0], ["Mg", "1b", 0, 0, 0.5], ["Mg", "1d", 0.5, 0.5, 0.5], ["Mg", "4i", 0, 0.5, 0.2951], ["In", "2h", 0.5, 0.5, 0.1285]], "relaxed_in": "r²SCAN", "starting_structure": "a calculated one from the Alexandria database"}, "values": {"mean_charges_e": {"Ca": 1.4, "Mg": 0.48, "In": -2.16}, "charges_of_unlike_sites_e": {"Mg1": -0.97, "Mg2": 0.12, "Mg3": 0.94}, "mean_basin_volumes_Å3": {"Ca": 17.0, "Mg": 18.2, "In": 49.0}}, "ground_state": {"method": "r²SCAN", "program": "our DFT code", "energy_above_hull_meV_per_atom": 37, "magnetic_order": "none"}, "run_times": {"this_property": ["Our DFT code, r²SCAN single point with Bader charges (9 atoms, 384 k-points): 20 s on 4 vCPUs (AMD EPYC)."]}}